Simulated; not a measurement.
{"film": "amorphous In–Zn oxide (In:Zn = 5:1)", "defect": "one added H", "series": "Added H atoms in amorphous In–Zn oxide (In:Zn = 5:1), from site to site", "method": "Plane-wave PAW DFT in our DFT code, at the one k-point (¼, ¼, ¼) and at the film's own fixed lattice. r²SCAN found the structures, with the middle of a smooth cutoff at 330 eV in the searches and then at 540 eV. HSE06, DD-PBE0 and HISS are single points at those structures, at 510 eV. DD-PBE0 has 1/ε∞ = 0.244 of exact exchange, by the film's calculated ε∞, and HISS is a double range-separated hybrid. An even number of electrons was relaxed without spin, and then tested for a lower magnetic state in r²SCAN, but in the hybrids only at saddles with a narrow gap. \"HSE06, relaxed\" is no single point, but has each structure converged again in HSE06. At each charge DFT relaxed starting structures about the site, and for a full shell that stayed there a learned potential proposed more. The lowest form at the site was taken, which needn't be the lowest in the cell. Where hops were searched, it then settled, step by step, into any lower minimum that it reaches with its electrons kept, either over less than 0.2 eV or, if that minimum is no hop away, by a way no higher than its lowest hop. Values are for the settled form unless they say otherwise. H was searched throughout one sphere, of radius 3.5 Å about an O, so its forms lie at different places. At +1 it's a hydroxyl. At −1 it was searched as H⁻ on metal, and separately as a hydroxyl beside two electrons that metals trap within 4.2 Å of the H, and a level takes the lower of those in each method unless it says otherwise. That second search mostly began by drawing two metals together as the O between them made way. It had no learned potential, hops or settling, so how fast its form arises is unknown, and charge 0 wasn't started from it. A hop moves an O or H by over 1.5 Å to another site, or changes what an H is bonded to. It keeps any trapped electrons at every minimum and saddle on its way, and in r²SCAN has a barrier back of at least 0.15 eV. Its barrier is r²SCAN's highest saddle over the start, with no zero-point energy or correction for images. Where it has several, those within 0.1 eV of that one were tested too, and some lower ones, as where its prefactor is large. Its rate adds the waiting time over any of them that lengthens the wait by a quarter or more in some method. An untested one may still be the slowest. A rate is along that one way, and counts no time in any minimum but the start. A hop's end may fall further. A single hop may be undone, so these aren't the activation energies of diffusion. Climbing-image nudged elastic bands (NEBs) ran towards the likeliest neighbouring minima. A saddle was sought at each hump, and any that converged was relaxed down both sides, until saddles, or NEBs with no hump, joined the two ends, or a few rounds had run. The lowest hops found are given, with each sort of end in turn. Rates are from harmonic transition-state theory with quantum modes and no thermal expansion, times Skodje and Truhlar's tunnelling factor for a parabolic barrier. A prefactor is one saddle's rate divided by exp(−barrier/kT), so it includes the zero-point energy, which the barrier leaves out. Every method's rate has r²SCAN's prefactor, in which any other mode within 15 cm⁻¹ of zero counts as 15. The modes are the whole cell's, at the lower cutoff. Structures and charges are r²SCAN's. In, Ga and Zn count as bonded to O within 2.65, 2.35 and 2.5 Å, and to H within 2.45, 2.2 and 2.25. A bond to O is broken or made if it passes that by 0.15 Å on both sides. Coordinates are in Å from the O, the vacant site, the H or the middle of two H.", "film's_making": "The film is modelled by 7 cubic, periodic and stoichiometric cells of 174 atoms, with no surface and no hydrogen of their own. A learned potential cooled each from a melt, at 30 K/ps from 1,900 to 700 K, at no pressure. Most compositions were cooled more slowly, but those like this one then tend to crystallise. 1 more of this film's cells was dropped for beginning to crystallise. r²SCAN relaxed the cells to zero pressure, though a cube keeps a shear stress of about 1 GPa, and aged them: it put a vacancy (neutral, and +2) or a proton at each O, or a hydride beside each metal atom, relaxed, undid that and relaxed again, and kept any form that was over 0.04 eV lower with no O–O or metal–metal bond. A wider search can still find lower ones. A sputtered or ALD film isn't made so, and its structure may differ.", "known_errors": "At 34 sites r²SCAN's search was repeated with twice the effort and another seed. Of their 50 lowest barriers, 37 stayed within 0.05 eV. The rest moved by a median of 24%, and three several-fold, mostly as the defect began in another form. At the full cutoff and with opposite finite differences, 12 hops' r²SCAN prefactors moved by 0.08 of a decade (root mean square; 20%), but the harmonic approximation itself wasn't tested. Converged again in cells eight times as large, in r²SCAN at the lower cutoff, 61 barriers moved by 0.10 eV (root mean square; 12% of their mean), and most where the defect rearranges the film widely. Nine more had saddles whose filled level lay over r²SCAN's conduction edge or within 0.3 eV of it, and at least four of those ionised. Even with their electrons kept at the defect, the nine fell by 25% on average (17% in HSE06 at those structures), and two by over 75%. At the same structures, 31 r²SCAN barriers differed in VASP by 0.05 eV (root mean square; 6%). Against the RPA at the same structures, 36 barriers of defects with H were on average 12% lower in r²SCAN, and 7 to 8% in HSE06 and DD-PBE0, while HISS's scattered by 12%. For 24 of bare vacancies, the root mean square difference was 5% in HSE06 and DD-PBE0, 10% in r²SCAN and 14% in HISS. ", "lab_check": "We found no measurement of single hops in a film, or of H⁻'s, so only H⁺'s long-range diffusion was tested. For H⁺ in crystalline In₂O₃, HSE06's diffusivity at 450 °C was 6 times the measured one, within our bar of 30 times, but its activation energy was 44% (0.21 eV) too high, which misses our bar of 25%. In amorphous InGaZnO₄, HSE06's diffusivity (a geometric mean of eight cells) was off from four measured ones by a factor of 12 (from the logarithms' root mean square), within the bar of 30, being about 12 times too low at 100 °C and 19 times too high at 400. Its activation energy was 54% (0.44 eV) over the slope through those four, which misses the bar of 25%, and the other methods' were 46 to 68% over. The search was widened after the first comparison, in which HSE06 had a factor of 14 and 61%. The four are from one study, by way of a later paper's figure, of films rich in H whose ratio we took to be 1:1:1, and don't lie on one line: deuterium's slope up to 200 °C is 0.89 eV, and H's from 300 °C is 1.29. In crystalline ZnO, where we set no bar as measured slopes disagree, HSE06's diffusivity at 300 °C was about 85 times two measured ones, which traps may lower. Models of films' anneals and transistors' drift that were built on like calculations have missed their tests against measurements.", "cell": {"atoms": "In60 Zn12 O102", "side_Å": 13.3, "film's_density_g/cm³": 6.63}, "site": "cell 1, site 108, an O that was chosen at random, apart from its cell's others", "charges": [{"charge": "+1", "start": {"hydrogen_is": "a hydroxyl", "hydrogen": [{"nearest_O_Å": 0.99, "next_O_Å": 1.88, "between_those_O_Å": 2.83, "nearest_O's_metals": "In at 2.26 Å (6 O), In at 2.32 Å (5 O), In at 2.41 Å (6 O)", "Bader_charge_e": 0.61}]}, "search": "17 relaxations at neighbouring places, 30 NEBs and 27 saddles", "hops": [{"hop": "the proton moves to another O", "saddles_on_the_way": 1, "H_moves_Å": [0.91], "film's_change": {"furthest_move": "O by 0.46 Å", "bonds_made": "1 In–O"}, "saddle": {"its_unstable_mode_moves_most": "H", "hydrogen": [{"nearest_O_Å": 1.201, "next_O_Å": 1.29, "between_those_O_Å": 2.48, "nearest_O's_metals": "In at 2.10 Å (6 O), In at 2.16 Å (4 O), In at 2.22 Å (6 O)", "Bader_charge_e": 0.62}], "atoms_within_3.5_Å_of_the_moving_H_xyz": "H 0.00 0.00 0.00; O 0.02 -1.19 -0.15; O -0.24 1.26 0.16; O -1.06 -0.11 -2.29; In -0.21 1.71 -2.03; O 0.63 -0.55 2.56; In -0.64 -2.13 1.61; In -0.86 1.11 2.41; In -1.74 -1.82 -1.36; In 1.70 -2.30 -0.94; O -2.23 -0.54 2.01; O 2.51 1.58 1.22; In 1.11 3.01 0.37; In 2.72 -0.45 2.15", "imaginary_wavenumber_cm⁻¹": 1001}, "end": {"hydrogen_is": "a hydroxyl", "hydrogen": [{"nearest_O_Å": 0.989, "next_O_Å": 1.92, "between_those_O_Å": 2.87, "nearest_O's_metals": "In at 2.13 Å (6 O), In at 2.23 Å (4 O), In at 2.26 Å (6 O)", "Bader_charge_e": 0.62}]}, "end_over_the_start_eV": {"r²SCAN": 0.13, "HSE06": 0.17, "DD-PBE0": 0.17, "HISS": 0.22, "HSE06, relaxed": 0.17}, "barrier_eV": {"r²SCAN": 0.29, "HSE06": 0.37, "DD-PBE0": 0.37, "HISS": 0.51, "HSE06, relaxed": 0.37}, "barrier's_range_across_methods": {"eV": 0.22, "percent_of_their_mean": 58}, "zero-point_change_eV": -0.15, "rates": {"100 °C": {"prefactor_THz": 590.0, "log10_of_the_rate_per_second": {"r²SCAN": 10.9, "HSE06": 9.8, "DD-PBE0": 9.8, "HISS": 7.9, "HSE06, relaxed": 9.8}, "range_in_decades": 3.0, "H's_rate_over_D's": 2.9}, "250 °C": {"prefactor_THz": 200.0, "log10_of_the_rate_per_second": {"r²SCAN": 11.5, "HSE06": 10.7, "DD-PBE0": 10.7, "HISS": 9.4, "HSE06, relaxed": 10.7}, "range_in_decades": 2.1, "H's_rate_over_D's": 2.4}, "400 °C": {"prefactor_THz": 110.0, "log10_of_the_rate_per_second": {"r²SCAN": 11.9, "HSE06": 11.3, "DD-PBE0": 11.3, "HISS": 10.2, "HSE06, relaxed": 11.3}, "range_in_decades": 1.7, "H's_rate_over_D's": 2.1}}}, {"hop": "the proton moves to another O", "saddles_on_the_way": 1, "H_moves_Å": [1.81], "film's_change": {"furthest_move": "O by 0.40 Å", "bonds_broken": "1 In–O and 1 Zn–O", "bonds_made": "1 In–O"}, "saddle": {"its_unstable_mode_moves_most": "H", "hydrogen": [{"nearest_O_Å": 1.215, "next_O_Å": 1.26, "between_those_O_Å": 2.41, "nearest_O's_metals": "In at 2.16 Å (6 O), In at 2.21 Å (5 O), In at 2.32 Å (6 O)", "Bader_charge_e": 0.6}], "atoms_within_3.5_Å_of_the_moving_H_xyz": "H 0.00 0.00 0.00; O -1.13 0.31 -0.31; O 1.16 0.24 0.43; In -0.05 2.18 -0.29; O -0.51 -1.59 2.02; In -2.09 0.03 1.78; In 1.58 -1.65 1.56; In -1.37 0.49 -2.51; In 2.88 0.71 -0.82; O -0.95 1.59 2.54; O -1.28 -2.81 -0.81; In 1.15 1.61 2.79; O 1.87 2.47 -1.46; O 1.73 -3.03 -0.05", "imaginary_wavenumber_cm⁻¹": 1121}, "end": {"hydrogen_is": "a hydroxyl", "hydrogen": [{"nearest_O_Å": 0.978, "next_O_Å": 2.02, "between_those_O_Å": 2.73, "nearest_O's_metals": "In at 2.21 Å (5 O), In at 2.33 Å (6 O), In at 2.42 Å (6 O)", "Bader_charge_e": 0.59}]}, "end_over_the_start_eV": {"r²SCAN": 0.42, "HSE06": 0.36, "DD-PBE0": 0.36, "HISS": 0.27, "HSE06, relaxed": 0.35}, "barrier_eV": {"r²SCAN": 0.74, "HSE06": 0.72, "DD-PBE0": 0.72, "HISS": 0.74, "HSE06, relaxed": 0.71}, "barrier's_range_across_methods": {"eV": 0.03, "percent_of_their_mean": 4}, "zero-point_change_eV": -0.1, "rates": {"100 °C": {"prefactor_THz": 450.0, "log10_of_the_rate_per_second": {"r²SCAN": 4.7, "HSE06": 4.9, "DD-PBE0": 4.9, "HISS": 4.7, "HSE06, relaxed": 5.0}, "range_in_decades": 0.4, "H's_rate_over_D's": 5.5}, "250 °C": {"prefactor_THz": 120.0, "log10_of_the_rate_per_second": {"r²SCAN": 7.0, "HSE06": 7.2, "DD-PBE0": 7.1, "HISS": 7.0, "HSE06, relaxed": 7.2}, "range_in_decades": 0.3, "H's_rate_over_D's": 3.2}, "400 °C": {"prefactor_THz": 64.0, "log10_of_the_rate_per_second": {"r²SCAN": 8.3, "HSE06": 8.4, "DD-PBE0": 8.4, "HISS": 8.3, "HSE06, relaxed": 8.5}, "range_in_decades": 0.2, "H's_rate_over_D's": 2.4}}}, {"hop": "the proton moves to another O", "saddles_on_the_way": 2, "at_the_highest": "H turns on its O", "H_moves_Å": [3.11], "film's_change": {"furthest_move": "Zn by 0.50 Å", "bonds_broken": "1 Zn–O"}, "saddle": {"its_unstable_mode_moves_most": "H", "hydrogen": [{"nearest_O_Å": 0.966, "next_O_Å": 2.43, "between_those_O_Å": 3.01, "nearest_O's_metals": "In at 2.27 Å (6 O), In at 2.30 Å (6 O), In at 2.49 Å (5 O)", "Bader_charge_e": 0.54}], "atoms_within_3.5_Å_of_the_moving_H_xyz": "H 0.00 0.00 0.00; O 0.82 0.29 0.41; In 1.10 0.58 -2.05; O 0.14 -1.21 -2.10; In 0.27 0.05 2.64; In -2.46 -0.49 1.04; O -2.49 1.35 -0.19; O -1.02 -1.63 2.20; O 1.08 -2.79 -0.03; O -1.54 1.20 2.31; In 2.33 1.99 0.46; Zn -1.35 2.70 0.97; Zn -2.11 1.31 -2.11; O -2.51 -2.15 -0.31; In -0.57 -3.03 -1.26; O 1.65 2.51 -1.49; O 0.55 3.22 0.97; O -0.53 1.09 -3.26", "imaginary_wavenumber_cm⁻¹": 557}, "end": {"hydrogen_is": "a hydroxyl", "hydrogen": [{"nearest_O_Å": 1.005, "next_O_Å": 1.65, "between_those_O_Å": 2.65, "nearest_O's_metals": "Zn at 2.02 Å (4 O), Zn at 2.12 Å (5 O), In at 2.32 Å (6 O)", "Bader_charge_e": 0.59}]}, "end_over_the_start_eV": {"r²SCAN": 0.7, "HSE06": 0.62, "DD-PBE0": 0.63, "HISS": 0.55, "HSE06, relaxed": 0.61}, "barrier_eV": {"r²SCAN": 0.88, "HSE06": 0.86, "DD-PBE0": 0.86, "HISS": 0.82, "HSE06, relaxed": 0.86}, "barrier's_range_across_methods": {"eV": 0.06, "percent_of_their_mean": 7}, "zero-point_change_eV": -0.03, "other_saddles_that_slow_it": [{"over_r²SCAN's_highest_eV": {"r²SCAN": -0.03, "HSE06": -0.05, "DD-PBE0": -0.04, "HISS": 0.0}, "imaginary_wavenumber_cm⁻¹": 939, "zero-point_change_eV": -0.09, "prefactor_THz": {"100 °C": 160.0, "250 °C": 62.0, "400 °C": 38.0}}], "rates": {"100 °C": {"prefactor_THz": 49.0, "log10_of_the_rate_per_second": {"r²SCAN": 1.8, "HSE06": 2.0, "DD-PBE0": 2.0, "HISS": 2.6, "HSE06, relaxed": 2.1}, "range_in_decades": 0.8, "H's_rate_over_D's": 1.8}, "250 °C": {"prefactor_THz": 46.0, "log10_of_the_rate_per_second": {"r²SCAN": 5.0, "HSE06": 5.3, "DD-PBE0": 5.2, "HISS": 5.6, "HSE06, relaxed": 5.3}, "range_in_decades": 0.5, "H's_rate_over_D's": 1.7}, "400 °C": {"prefactor_THz": 46.0, "log10_of_the_rate_per_second": {"r²SCAN": 6.8, "HSE06": 7.0, "DD-PBE0": 7.0, "HISS": 7.2, "HSE06, relaxed": 7.0}, "range_in_decades": 0.4, "H's_rate_over_D's": 1.7}}, "notes": ["Its rates, and H's over D's (in r²SCAN), count the other saddle given too, while the barrier and the prefactor beside them are those of r²SCAN's highest alone. A height over it is from single points at both saddles, as the search left them, with spin tested only at a narrow gap. Relaxed HSE06 takes HSE06's."]}]}, {"charge": "−1", "start": {"hydrogen_is": "H on metal", "hydrogen": [{"nearest_O_Å": 2.591, "its_metals": "In at 1.82 Å (5 O)", "Bader_charge_e": -0.46}]}, "search": "22 relaxations at neighbouring places, 11 NEBs and 14 saddles", "ionising": "It can give electrons to the conduction band, as it becomes a hydroxyl. In r²SCAN the lowest such way found has its top 0.59 eV over the start. That is only an upper bound, and has no rate, since the band lies well over its true edge at this k-point. That way is lower than any hop that was found at this charge, so in r²SCAN it would probably ionise first.", "hops": [{"hop": "H moves among the metals", "saddles_on_the_way": 1, "H_moves_Å": [3.82], "film's_change": {"furthest_move": "O by 1.21 Å", "move_over_0.5_Å": "3 O", "bonds_broken": "2 In–O", "bonds_made": "2 In–O"}, "saddle": {"its_unstable_mode_moves_most": "H", "hydrogen": [{"nearest_O_Å": 2.394, "its_metals": "In at 1.79 Å (4 O)", "Bader_charge_e": -0.35}], "atoms_within_3.5_Å_of_the_moving_H_xyz": "H 0.00 0.00 0.00; In -1.67 -0.48 -0.43; O 1.11 -1.46 -1.54; O -1.69 0.04 1.79; O 1.12 1.90 1.10; O 0.03 1.78 -1.72; In 0.15 0.63 2.58; O -1.32 -2.50 0.11; In 1.63 0.46 -2.35; In 2.84 0.36 0.82; In -0.10 3.17 -0.20; O -1.82 -0.74 -2.53; In 0.62 -3.16 -0.29; In -1.41 -2.11 2.16; O 3.26 0.65 -1.09", "imaginary_wavenumber_cm⁻¹": 141}, "end": {"hydrogen_is": "H on metal", "hydrogen": [{"nearest_O_Å": 2.487, "its_metals": "In at 1.80 Å (4 O), In at 2.12 Å (5 O)", "Bader_charge_e": -0.41}]}, "end_over_the_start_eV": {"r²SCAN": 0.22, "HSE06": 0.29, "DD-PBE0": 0.29, "HISS": 0.4, "HSE06, relaxed": 0.26}, "barrier_eV": {"r²SCAN": 1.07, "HSE06": 1.09, "DD-PBE0": 1.09, "HISS": 1.17, "HSE06, relaxed": 1.09}, "barrier's_range_across_methods": {"eV": 0.1, "percent_of_their_mean": 9}, "zero-point_change_eV": 0.0, "rates": {"100 °C": {"prefactor_THz": 2.5, "log10_of_the_rate_per_second": {"r²SCAN": -2.0, "HSE06": -2.3, "DD-PBE0": -2.4, "HISS": -3.4, "HSE06, relaxed": -2.3}, "range_in_decades": 1.4, "H's_rate_over_D's": 1.1}, "250 °C": {"prefactor_THz": 2.5, "log10_of_the_rate_per_second": {"r²SCAN": 2.1, "HSE06": 1.9, "DD-PBE0": 1.9, "HISS": 1.1, "HSE06, relaxed": 1.9}, "range_in_decades": 1.0, "H's_rate_over_D's": 1.1}, "400 °C": {"prefactor_THz": 2.4, "log10_of_the_rate_per_second": {"r²SCAN": 4.4, "HSE06": 4.2, "DD-PBE0": 4.2, "HISS": 3.6, "HSE06, relaxed": 4.2}, "range_in_decades": 0.8, "H's_rate_over_D's": 1.1}}}]}], "note_on_the_runs": "A run of rough relaxations has up to four, with the time of all and the steps of the longest.", "run_times": ["rough r²SCAN relaxations of a search, in our DFT code, 11 runs (175 atoms): 186 to 816 s each on 8 vCPUs (AMD EPYC).", "rough r²SCAN bands, with their saddles and descents, in our DFT code, 41 runs (175 atoms): 115 to 2,714 s each on 8 vCPUs (AMD EPYC, Intel Xeon).", "r²SCAN saddle search and single point, in our DFT code, 5 runs (175 atoms): 212 to 1,019 s each on 8 vCPUs (AMD EPYC, Intel Xeon).", "single points in HSE06, DD-PBE0, HISS, with the search for lower states, in our DFT code, 8 runs (175 atoms): 38 to 54 s each on one H200.", "HSE06 saddle search and single point, in our DFT code, 4 runs (175 atoms): 31 to 37 s each on one H200.", "r²SCAN relaxation and single point, in our DFT code, 4 runs (175 atoms): 191 to 326 s each on 8 vCPUs (AMD EPYC).", "HSE06 relaxation and single point, in our DFT code, 4 runs (175 atoms): 22 to 28 s each on one H200.", "the whole cell's rough r²SCAN force constants, by finite differences, in our DFT code, 6 runs (175 atoms): 173 to 193 s each on one H200.", "the whole cell's rough r²SCAN force constants, by finite differences, in our DFT code (175 atoms): 193 s on one H100.", "single points in r²SCAN, HSE06, DD-PBE0, HISS, with the search for lower states, in our DFT code, 2 runs (175 atoms): 41 to 48 s each on one H100."]}